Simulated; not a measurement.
{"formula": "PbSnTe2", "space_group": "R-3m", "property": "phonon spectrum", "method": {"name": "harmonic phonons by finite displacements in r²SCAN+rVV10", "program": "The DFT code for the forces and phonopy 4.13 for the interpolation, with our own scripts for the force constants and sums", "known_error": "In our tests of r²SCAN on insulators without moments, the highest optical frequency at Γ, without any longitudinal shift, was typically 1.3% from the measured one (91 crystals) and the entropy at 298 K 1.2% (62), with nine in ten within about 6 and 4%, but one soft polar mode was 30% too low."}, "notes": ["The force constants are from frozen waves at 8 distinct wavevectors, on a superlattice that is at least 18 Å across.", "The LO–TO splitting is from Born charges and ε∞ found by perturbation theory with r²SCAN.", "The optical frequencies at Γ are without the shift of the longitudinal modes.", "The sums over the modes are given whether or not the crystal survives to each temperature, and leave out anharmonicity and thermal expansion.", "An instability between the calculated wavevectors could be missed, as could a weak one to a uniform strain.", "The Debye temperature is that of a Debye spectrum with the same mean frequency, and can lie far from the usual one, which rests on the sound waves.", "The dispersion's lines are in the reciprocal axes of the conventional cell, and run from Γ up to the wave that doubles the primitive cell. A point with * is interpolated, which is least sure for the lowest branches, and can make a real mode imaginary. At ζ = 0 the longitudinal modes have their shift for that direction.", "Wavevectors q are in the reciprocal axes of the conventional cell.", "The vibrations are calculated without spin–orbit coupling, which can shift them with such heavy atoms.", "The remaining notes are on the crystal's structure and ground state.", "Without spin–orbit coupling, the gap in r²SCAN+rVV10 of a compound of Pb, Bi or Po can be far wider than the real one, as it is in PbTe and Bi₂Te₃.", "With spin–orbit coupling a gap in r²SCAN+rVV10 is usually too narrow, so it needn't be nearer the real one than the gap without."], "values": {"has_imaginary_modes": false, "highest_frequency_cm-1": 135, "optical_frequencies_at_gamma_cm-1": [13, 13, 18, 64, 64, 100, 100, 109, 111], "highest_longitudinal_frequency_at_gamma_cm-1": 126, "frequencies_at_zone_boundary_cm-1": {"q = (0, 1/2, 1)": [27, 27, 38, 62, 64, 66, 66, 75, 99, 100, 109, 111], "q = (0, 0, 3/2)": [39, 39, 46, 46, 58, 67, 89, 89, 92, 92, 120, 135], "q = (1/2, 0, 1/2)": [43, 45, 53, 57, 60, 74, 84, 88, 91, 93, 101, 113]}, "dispersion_cm-1": {"(ζ, 0, 0)": {"ζ = 0": [0, 0, 0, 13, 18, 64, 64, 100, 100, 109, 111, 120], "ζ = 3/8*": [39, 45, 48, 49, 65, 72, 81, 84, 91, 99, 104, 119], "ζ = 3/4": [25, 26, 37, 57, 58, 61, 69, 82, 96, 97, 105, 108], "ζ = 9/8*": [28, 37, 46, 48, 58, 62, 81, 82, 90, 99, 115, 128], "ζ = 3/2": [27, 27, 38, 62, 64, 66, 66, 75, 99, 100, 109, 111]}, "(ζ, ζ, 0)": {"ζ = 0": [0, 0, 0, 13, 18, 64, 64, 100, 100, 109, 111, 120], "ζ = 1/6*": [31, 43, 44, 53, 68, 70, 74, 83, 93, 98, 103, 124], "ζ = 1/4": [36, 39, 39, 62, 68, 72, 73, 79, 95, 97, 100, 107], "ζ = 1/3*": [42, 43, 45, 56, 69, 75, 78, 83, 92, 95, 103, 110], "ζ = 1/2": [27, 27, 38, 62, 64, 66, 66, 75, 99, 100, 109, 111]}, "(0, 0, ζ)": {"ζ = 0": [0, 0, 0, 13, 13, 64, 64, 100, 100, 103, 109, 126], "ζ = 3/8*": [13, 13, 18, 31, 31, 62, 62, 96, 101, 101, 113, 128], "ζ = 3/4*": [24, 24, 35, 55, 55, 57, 57, 85, 102, 102, 116, 132], "ζ = 9/8*": [33, 33, 49, 50, 50, 74, 76, 76, 99, 99, 119, 134], "ζ = 3/2": [39, 39, 46, 46, 58, 67, 89, 89, 92, 92, 120, 135]}}, "density_of_states": {"bin_width_cm-1": 10, "percent_of_modes": [0, 0, 2, 11, 12, 8, 12, 13, 11, 14, 10, 5, 2, 0]}, "mean_frequency_cm-1": 73, "mean_frequency_by_element_cm-1": {"Pb": 53, "Sn": 71, "Te": 84}, "debye_temperature_of_the_mean_frequency_K": 140, "widest_gap_cm-1": 0, "zero_point_energy_meV_per_atom": 13.5, "vibrational_free_energy_meV_per_atom": {"50 K": 11, "100 K": 1, "200 K": -37, "298 K": -86, "600 K": -282, "1000 K": -602}, "vibrational_entropy_J_per_K_mol_atoms": {"50 K": 12.8, "100 K": 26.9, "200 K": 43.2, "298 K": 53.0, "600 K": 70.4, "1000 K": 83.1}, "isochoric_heat_capacity_J_per_K_mol_atoms": {"50 K": 17.4, "100 K": 22.6, "200 K": 24.3, "298 K": 24.7, "600 K": 24.9, "1000 K": 24.9}, "isochoric_specific_heat_at_298_K_J_per_g_K": 0.17, "mean_on_site_force_constant_N_per_m": {"Pb": 41, "Sn": 40, "Te": 56}, "rms_displacement_along_one_axis_at_298_K_Å": {"Pb": 0.137, "Sn": 0.139, "Te": 0.106}, "rms_displacement_along_one_axis_at_0_K_Å": {"Pb": 0.042, "Sn": 0.048, "Te": 0.042}, "rms_displacement_by_axis_at_298_K_Å": {"Pb": {"c": 0.139, "perpendicular to c": 0.135}, "Sn": {"c": 0.136, "perpendicular to c": 0.141}, "Te": {"c": 0.106, "perpendicular to c": 0.106}}}, "measured": ["Measured on Pb0.50Sn0.50Te (alloy, NaCl type, Fm-3m): Debye temperature 181.7 K (6.8e+19 carriers per cm³, from elastic constants).", "Measured on Pb0.50Sn0.50Te (alloy, NaCl structure, Fm-3m): Debye temperature 181.7 K (from elastic constants, from room-temperature elastic constants).", "Measured on Pb0.5Sn0.5Te (alloy, cubic rocksalt, Fm-3m): highest zone-centre phonon 41.13 cm⁻¹ (300 K, inelastic neutron scattering).", "Measured on Pb0.5Sn0.5Te (alloy, cubic rocksalt, Fm-3m): highest zone-centre phonon 29.04 cm⁻¹ (5 K, inelastic neutron scattering)."], "structure": {"cell": {"a": 4.534, "c": 22.218}, "sites": [["Pb", "3a", 0, 0, 0], ["Sn", "3b", 0, 0, 0.5], ["Te", "6c", 0, 0, 0.2473]], "relaxed_in": "r²SCAN+rVV10", "starting_structure": "a calculated one from the Materials Project"}, "ground_state": {"method": "r²SCAN+rVV10", "program": "dft", "energy_above_hull_meV_per_atom": 5, "magnetic_order": "none"}, "notes_on_the_results": {"notes": ["The zone's boundary is listed only where a wave doubles the cell. The softest mode there has 58% of its kinetic energy on Pb and 33% on Sn, and moves the atoms mostly perpendicular to c.", "The spectrum has no gap wider than 6 cm⁻¹."]}, "run_times": {"this_property": ["r²SCAN+rVV10 single point (4 atoms, 512 k-points): 11 s on 4 vCPUs (AMD EPYC).", "r²SCAN+rVV10 single point, 33 runs: from 11 s (4 atoms, 512 k-points) to 61 s (16 atoms, 128 k-points) on 16 vCPUs (AMD EPYC), summing to 17 min.", "r²SCAN DFPT permittivity and Born charges with their ground state (4 atoms, 256 k-points, 1,372-point k-mesh for the density and further k-points of its own for the field's response): 2.9 min on 4 vCPUs (AMD EPYC).", "phonopy, phonon spectrum and thermal properties from given force constants (4 atoms): 2 s on 4 vCPUs (Intel Xeon).", "phonopy, phonon density of states from given force constants (4 atoms): 3 s on 4 vCPUs (Intel Xeon).", "phonopy, phonon dispersion from given force constants (4 atoms): 2 s on 4 vCPUs (Intel Xeon).", "Together these used 4.7 vCPU-hours."]}}